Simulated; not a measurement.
{"formula": "Li3Fe(BO3)2", "space_group": "P-1", "property": "relaxed structure and formation energy", "method": {"name": "r²SCAN+U (U = 2.5 eV on Fe)", "program": "dft", "known_error": "On oxides and halides with a U in our tests, it missed measured formation enthalpies by 0.03 eV per atom and volumes by 1% on average. Its competing phases and elements may have used any of our builds. Put on one zero, their energies agreed within 0.13 meV per atom in nine of ten, but about one magnetic run in fifty ended in another state."}, "notes": ["A learned potential took the relaxation's first steps, and DFT finished it. No distortion of lower symmetry was looked for, except any that an order of spins or orbitals brings, so the crystal may be unstable against one.", "The hull is built from a list of measured and predicted phases of these elements, in the same method. Most of those were relaxed by a learned potential and then loosely by DFT, which in a few left the potential's cell as it was.", "The energies of the metals with a U, and of O₂, F₂ and Cl₂, each have a shift that is fitted to measured formation enthalpies.", "A label such as Li1 counts that element's sites, in the structure's order.", "The formation energy is relative to bcc Li, Fe's fitted energy, α-rhombohedral B and O₂'s fitted energy.", "Its gap is called direct or indirect in the zone of the magnetic cell, which is twice as large as the crystal's primitive cell and folds its bands.", "In our tests on oxides, the gap in r²SCAN with a U missed measured ones by 0.5 eV on average, and was about as often too wide as too narrow.", "r²SCAN+U can choose the wrong magnetic order, or give one to a crystal that really has none."], "values": {"formation_energy_eV_per_atom": -2.377, "energy_above_hull_meV_per_atom": 30, "band_gap_eV": 2.99, "gap_is_direct": true, "least_direct_gap_eV": 2.99, "density_g_per_cm3": 2.73, "volume_Å3_per_atom": 9.85, "magnetic_order": "antiferromagnetic", "kind_of_order_is_decided_in_this_method": true, "net_moment_μB_per_formula_unit": 0.0, "dimensions_of_bonding": 3, "is_polar": false, "nearest_neighbours_Å": {"B–O": 1.34, "Fe–O": 1.86, "Li–O": 1.9}, "neighbours": {"Li1 and Li3": "4 O at 1.90 to 2.04 Å [LiO₄ tetrahedron, angles 99 to 120°]", "Li2": "4 O at 1.90 to 2.17 Å [LiO₄ tetrahedron, uneven bonds, angles 93 to 123°]", "Fe": "4 O at 1.86 to 1.93 Å [FeO₄ tetrahedron, angles 99 to 120°]", "B1 and B2": "3 O at 1.34 to 1.41 Å", "O1 and O4": "1 B at 1.39 to 1.40 Å, 1 Fe at 1.86 to 1.87 Å and 1 Li at 1.90 to 1.93 Å", "O2 and O5": "1 B at 1.34 to 1.35 Å and 3 Li at 1.90 to 2.04 Å", "O3 and O6": "1 B at 1.40 to 1.41 Å, 1 Fe at 1.90 to 1.93 Å and 2 Li at 1.95 to 2.17 Å"}, "shortest_distances_of_other_pairs_Å": {"Li–Li": 2.57, "Li–Fe": 3.01, "Fe–Fe": 3.83}, "lowest_mixture_of_other_formulas": [{"formula": "LiBO2", "space_group": "I-42d", "share_of_atoms": 0.667, "formation_energy_eV_per_atom": -2.636, "structure_is_from": "the Materials Project"}, {"formula": "LiFeO2", "space_group": "I4_1/amd", "share_of_atoms": 0.333, "formation_energy_eV_per_atom": -1.949, "structure_is_from": "the Materials Project"}], "energy_above_that_mixture_meV_per_atom": 30}, "structure": {"cell": {"a": 4.983, "b": 6.218, "c": 7.898, "alpha": 75.09, "beta": 89.48, "gamma": 89.63}, "sites": [["Li", "2i", 0.1684, 0.2587, 0.3894], ["Li", "2i", 0.1764, 0.9655, 0.7393], ["Li", "2i", 0.3223, 0.0973, 0.0736], ["Fe", "2i", 0.3511, 0.4476, 0.7312], ["B", "2i", 0.1642, 0.6773, 0.0865], ["B", "2i", 0.3363, 0.8312, 0.4277], ["O", "2i", 0.115, 0.3211, 0.9117], ["O", "2i", 0.2034, 0.9913, 0.3129], ["O", "2i", 0.2192, 0.7206, 0.5878], ["O", "2i", 0.2889, 0.5155, 0.2187], ["O", "2i", 0.3044, 0.8305, 0.968], ["O", "2i", 0.3953, 0.2262, 0.6006]], "relaxed_in": "r²SCAN+U (U = 2.5 eV on Fe)", "before_relaxation": {"source": "a calculated one from the Alexandria database", "space_group": "P-1", "cell": {"a": 5.03, "b": 6.42, "c": 8.078, "alpha": 73.62, "beta": 89.27, "gamma": 89.29}, "sites": [["Li", "2i", 0.1715, 0.2594, 0.3872], ["Li", "2i", 0.1776, 0.9635, 0.7376], ["Li", "2i", 0.3213, 0.0951, 0.0727], ["Fe", "2i", 0.3501, 0.443, 0.7272], ["B", "2i", 0.1654, 0.681, 0.088], ["B", "2i", 0.3369, 0.8314, 0.4287], ["O", "2i", 0.1132, 0.3215, 0.9085], ["O", "2i", 0.2066, 0.994, 0.3154], ["O", "2i", 0.2199, 0.7188, 0.5878], ["O", "2i", 0.2936, 0.5196, 0.2181], ["O", "2i", 0.3011, 0.8363, 0.97], ["O", "2i", 0.396, 0.2276, 0.6004]]}}, "notes_on_the_results": {"notes": ["Through its 4 O, Li1 shares an edge with 1 Li, and corners with 2 Li (Li–O–Li 92 to 103°), 3 Fe and 4 B. Through its 4 O, Li2 shares an edge with 1 Li, and corners with 4 Li (Li–O–Li 92 to 102°), 2 Fe and 4 B. Through its 4 O, Li3 shares an edge with 1 Li, and corners with 4 Li (Li–O–Li 95 to 103°), 1 Fe and 4 B. Through its 4 O, Fe shares corners with 6 Li and 4 B. Through its 3 O, B1 shares corners with 5 Li and 2 Fe. Through its 3 O, B2 shares corners with 7 Li and 2 Fe.", "Another structure of this formula, one from the Materials Project in space group P2_1/c, lies 20 meV per atom below the crystal. That structure has a formation energy of −2.397 eV per atom and 9.1 Å³ per atom, and is listed with 48 atoms in its primitive cell. On its own mesh of k-points, that structure's gap is 2.8 eV in r²SCAN+U (a full calculation may find another magnetic order, and a gap that differs by about 1 eV).", "Occupations of the d shells' natural orbitals, out of 1 for each spin, with U = 2.5 eV on Fe: Fe, majority 1.00 × 2, 0.99 × 3 and minority 0.23, 0.21, 0.19, 0.11, 0.09."]}, "run_times": {"relaxation_and_ground_state": ["The learned potential PET-OMat, first guess at the structure, which DFT may not use (24 atoms): 19 s on 4 vCPUs (AMD EPYC).", "r²SCAN+U single point, 24 runs (spin-polarised): from 5 s (24 atoms, 48 k-points) to 47 s (48 atoms, 90 k-points) on 16 vCPUs, summing to 5.7 min.", "r²SCAN+U single point (24 atoms, 48 k-points, light settings): 9 s on 4 vCPUs (AMD EPYC).", "r²SCAN+U relaxation (24 atoms, 48 k-points, spin-polarised, 7 steps): 11 s on 16 vCPUs (AMD EPYC).", "r²SCAN+U single point with band energies, 2 runs (48 atoms, 90 k-points, spin-polarised): 70 s (bands at 47 k-points) and 83 s (bands at 121 k-points) on 16 vCPUs (Intel Xeon).", "Together these used 2.3 vCPU-hours."]}}